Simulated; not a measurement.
{"formula": "La2SiO5", "space_group": "C2/c", "property": "core-level binding energy in X-ray photoemission", "of": {"line": "La 3d5/2"}, "method": {"name": "HSE06 without the valence electrons' spin–orbit coupling, with a core electron taken out of one atom in a supercell of 96 atoms, and the valence electrons relaxed (ΔSCF)", "program": "dft", "known_error": "In our tests without moments, this calculation in HSE06 put 15 measured lines of elements past Ti too low by 0.4 to 2.8 eV, so only differences between one element's crystals should be set against measurements."}, "notes": ["The hole leaves the supercell charged. The DFT code adds 0.52 eV for its periodic images, with the electrons' permittivity of 3.4 to 3.6 that it gives in r²SCAN.", "Counted from the valence band's top, an energy tells as much of that top as of the atom's charge, and a spectrum that is counted from the Fermi level would lie higher.", "A real line of La is often split, since a hole can change the filling of the f shell or couple to it, and this gives only one energy for it.", "The sites of La are numbered as the structure lists them, and a value without a site is the mean over its atoms.", "The energies are the calculation's own, with no measured line to set their scale. In the supercell, the DFT code's search for a lower state of the electrons was off. Satellites, vibrations and surfaces are left out.", "The remaining notes are on the crystal's structure and ground state.", "The gap in r²SCAN is typically 20 to 30% too narrow, by our tests."], "caution": "The crystal's structure or ground state is in some doubt; see the notes after the results.", "structure": {"cell": {"a": 14.846, "b": 7.052, "c": 11.072, "beta": 121.6}, "sites": [["La", "8f", 0.0369, 0.2495, 0.4628], ["La", "8f", 0.1461, 0.1235, 0.8313], ["Si", "8f", 0.1787, 0.4153, 0.3126], ["O", "8f", 0.0167, 0.0891, 0.8947], ["O", "8f", 0.0964, 0.5143, 0.1589], ["O", "8f", 0.118, 0.2203, 0.3124], ["O", "8f", 0.1913, 0.4448, 0.9386], ["O", "8f", 0.2067, 0.13, 0.6649]], "relaxed_in": "r²SCAN", "starting_structure": "a calculated one from the Alexandria database"}, "values": {"binding_energy_from_the_valence_band_top_eV": 827.04, "binding_energy_from_the_valence_band_top_by_site_eV": {"La1": 827.17, "La2": 826.91}, "counted_from": "the valence band's top"}, "ground_state": {"method": "r²SCAN", "program": "dft", "energy_above_hull_meV_per_atom": 23, "magnetic_order": "none"}, "notes_on_the_results": {"notes": ["The same calculation in plain r²SCAN gives a mean of 829.40 eV. Part of that difference is the core's own, and alike in all of the element's crystals.", "The remaining notes are on the crystal's structure and ground state.", "The crystal lies 23 meV per atom above another structure of this formula, one from the Materials Project in space group P2_1/c."]}, "run_times": {"this_property": ["HSE06 single point (32 atoms, 12 k-points): 27 s on 16 vCPUs (AMD EPYC).", "r²SCAN DFPT permittivity and Born charges with their ground state (32 atoms, 24 k-points, further k-points of its own for the field's response): 25 s on 16 vCPUs (AMD EPYC).", "pydefect, image-charge correction: 2 s on 4 vCPUs (Intel Xeon).", "HSE06 ΔSCF core-level binding energy from a ground state and a spin-polarised core-hole run, 2 runs (96 atoms, 4 k-points): 92 min to 1.8 h each on 32 vCPUs (Intel Xeon).", "r²SCAN single point (32 atoms, 12 k-points): 18 s on 4 vCPUs (AMD EPYC).", "r²SCAN ΔSCF core-level binding energy from a ground state and a spin-polarised core-hole run, 2 runs (96 atoms, 4 k-points): 3.4 to 4.3 min each on 16 vCPUs (AMD EPYC).", "Together these used 110 vCPU-hours."]}}